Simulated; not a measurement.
{"formula": "Pt2O3", "space_group": "Cmmm", "property": "electric field gradients and quadrupole couplings", "method": {"name": "r²SCAN", "program": "dft", "known_error": "In our tests on 74 crystals, 83 quadrupole couplings of various elements lay typically 10% from the measured ones, and within 25% four times in five, though small ones can be far off."}, "notes": ["The gradients are for atoms at rest. Vzz is the tensor's principal value of largest size. A coupling is the size of eQVzz/h, for the isotope's tabulated quadrupole moment Q (Stone, IAEA, INDC(NDS)-0833, 2021). A site's number counts its element's sites in the structure's order.", "Spin–orbit coupling is left out, which can move the gradients at and beside Pt. In our tests it moved some heavy elements' by next to nothing, and Bi's in Bi₂Se₃ by over half."], "caution": "Some of these results are doubtful; see the notes after them.", "values": {"sites": {"Pt1": {"Vzz_1e21_V_per_m2": null}, "Pt2": {"Vzz_1e21_V_per_m2": null}, "Pt3": {"Vzz_1e21_V_per_m2": null}, "O1": {"Vzz_1e21_V_per_m2": -4.05, "asymmetry": 0.52, "Vzz_axis": "along c", "isotope": "17O", "quadrupole_coupling_size_MHz": 2.51, "highest_NQR_line_MHz": 0.718}, "O2": {"Vzz_1e21_V_per_m2": -11.5, "asymmetry": 0.05, "Vzz_axis": "at 75° to its shortest bond (to Pt)", "isotope": "17O", "quadrupole_coupling_size_MHz": 7.1, "highest_NQR_line_MHz": 2.13}}}, "structure": {"cell": {"a": 7.483, "b": 10.132, "c": 3.111}, "sites": [["Pt", "2a", 0, 0, 0], ["Pt", "2b", 0.5, 0, 0], ["Pt", "4f", 0.25, 0.25, 0.5], ["O", "4j", 0, 0.1371, 0.5], ["O", "8p", 0.1944, 0.3687, 0]], "relaxed_in": "r²SCAN", "starting_structure": "a calculated one from the Alexandria database"}, "ground_state": {"method": "r²SCAN", "program": "dft", "energy_above_hull_meV_per_atom": 124, "magnetic_order": "none"}, "notes_on_the_results": {"notes": ["In 10²¹ V/m², Vzz comes out as −28.8 (asymmetry 0.33) at Pt1, −7.88 (asymmetry 0.65) at Pt2 and +9.35 (asymmetry 0.72) at Pt3. That isn't given as a value, since it's what is left of large parts that cancel, on which our codes have disagreed.", "By Löwdin's projections, O1's p orbital along the axis of Vzz holds 1.66 electrons, and the two across it 1.58 each on average; O2's p orbital along the axis of Vzz holds 1.81 electrons, and the two across it 1.55 each on average. These counts move charge from anions to cations, so they compare only between sites with like neighbours, and to about 0.03 electron. In our tests such counts followed large changes of a gradient, but not always those of about 10%."]}, "run_times": {"this_property": ["r²SCAN single point with electric field gradients, 2 runs (10 atoms): 12 s (3,146 k-points) and 19 s (1,600 k-points) on 16 vCPUs.", "r²SCAN single point (10 atoms, 720 k-points): 38 s on 4 vCPUs (Intel Xeon).", "Together these used 11 vCPU-minutes."]}}